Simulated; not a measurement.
{"formula": "ScZrCo", "space_group": "Cm", "property": "electric field gradients and quadrupole couplings", "method": {"name": "r²SCAN", "program": "dft", "known_error": "In our tests on 74 crystals, none a known magnet or with a U, 83 quadrupole couplings lay typically 10% from the measured ones, but small ones can be far off, and in four salts with nearly degenerate d orbitals Fe's Mössbauer splittings were mostly 1.6 to 3 times too large."}, "notes": ["The gradients are for atoms at rest. Vzz is the tensor's principal value of largest size. A coupling is the size of eQVzz/h, for the isotope's tabulated quadrupole moment Q (Stone, IAEA, INDC(NDS)-0833, 2021). A site's number counts its element's sites in the structure's order.", "The gradients are those of the magnetic state, whose order, uneven filling of the orbitals or slight distortion can give a site a gradient or an asymmetry that the structure's symmetry forbids. Where it makes a site's atoms differ, the largest is given. An NQR line leaves out the hyperfine field of that order, which would split it.", "The remaining notes are on the crystal's structure and ground state.", "r²SCAN puts the magnetic metals Cr, Fe and Co too low in energy beside many of their compounds, so one that has been made can seem unstable, most of all where that element is among its competing phases.", "r²SCAN can give a metal moments that are too large, or that the real one lacks, and can choose the wrong order."], "caution": "Some of these results are doubtful; see the notes after them.", "values": {"sites": {"Sc1": {"Vzz_1e21_V_per_m2": -3.48, "asymmetry": 0.84, "Vzz_axis": "at 39° to its shortest bond (to Co)", "isotope": "45Sc", "quadrupole_coupling_size_MHz": 18.5, "highest_NQR_line_MHz": 3.67}, "Sc2": {"Vzz_1e21_V_per_m2": -2.53, "asymmetry": 0.52, "Vzz_axis": "at 44° to its shortest bond (to Co)", "isotope": "45Sc", "quadrupole_coupling_size_MHz": 13.4, "highest_NQR_line_MHz": 2.8}, "Zr1": {"Vzz_1e21_V_per_m2": 5.75, "asymmetry": 0.04, "isotope": "91Zr", "quadrupole_coupling_size_MHz": 24.5, "highest_NQR_line_MHz": 7.34}, "Zr2": {"Vzz_1e21_V_per_m2": 3.22, "asymmetry": 0.59, "isotope": "91Zr", "quadrupole_coupling_size_MHz": 13.7, "highest_NQR_line_MHz": 3.88}, "Co1": {"Vzz_1e21_V_per_m2": 2.55, "asymmetry": 0.64, "isotope": "59Co", "quadrupole_coupling_size_MHz": 25.9, "highest_NQR_line_MHz": 5.32}, "Co2": {"Vzz_1e21_V_per_m2": -4.85, "asymmetry": 0.15, "isotope": "59Co", "quadrupole_coupling_size_MHz": 49.3, "highest_NQR_line_MHz": 10.5}}}, "structure": {"cell": {"a": 11.411, "b": 3.252, "c": 6.195, "beta": 90.73}, "sites": [["Sc", "2a", 0, 0, 0], ["Sc", "2a", 0.3099, 0, 0.6692], ["Zr", "2a", 0.0468, 0, 0.4954], ["Zr", "2a", 0.728, 0, 0.1824], ["Co", "2a", 0.4024, 0, 0.2826], ["Co", "2a", 0.6438, 0, 0.7781]], "relaxed_in": "r²SCAN", "starting_structure": "a calculated one from the Alexandria database"}, "ground_state": {"method": "r²SCAN", "program": "dft", "energy_above_hull_meV_per_atom": 120, "magnetic_order": "ferrimagnetic"}, "notes_on_the_results": {"notes": ["At Zr1, Zr2, Co1 and Co2, a coarser mesh of k-points may change the gradient by up to a quarter, or by 0.04 × 10²¹ V/m² where it is small.", "Where the asymmetry is near 1, Vzz's sign and axis say little.", "The remaining notes are on the crystal's structure and ground state.", "Another structure of this formula, one from our own calculations in space group Pnma, lies 65 meV per atom below the crystal."]}, "run_times": {"this_property": ["r²SCAN single point with electric field gradients, 2 runs (6 atoms, spin-polarised): 3.1 min (1,764 k-points) and 8.2 min (3,888 k-points) on 16 vCPUs (Intel Xeon)."]}}